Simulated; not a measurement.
{"material": "amorphous Al₃₈Hf₃₇Zr₂₅ oxynitride with 42% N", "family": "amorphous high-κ oxides", "design": {"base": "Al", "second": "Hf", "second_percent": 37, "third": "Zr", "third_percent": 25, "fourth": null, "fourth_percent": 0, "nitrogen": 42}, "nominal_atomic_percent": {"Al": 15.23, "Hf": 14.82, "N": 25.17, "O": 34.76, "Zr": 10.02}, "method": "One cell of this glass, which learned potentials quenched from the melt and DFT then relaxed. One cell's values scatter about the glass's. Springs kept the hot anions from pairing. So fast a quench leaves more disorder than a real glass has, and the composition may really crystallise or unmix. VASP then calculated the cells in r²SCAN+rVV10 at one k-point, without spin. A cell counts as relaxed if no force is over 0.15 eV/Å. A learned potential proposes how the ions follow a strain or a field, and directions in which it slides are pinned. That can leave one cell's modulus a fifth too high. The moduli are Voigt's averages, an upper bound. Neighbours are counted within 1.32 times the cation's usual distance to its three nearest anions, and their means are over the cations. The mean bond length averages each kind of bond's median. The formation energy is from the elements' crystals and molecules, whose runs had their own cutoff and k-meshes, with no correction. The electrons' responses are plain r²SCAN's. The spectrum is of independent electrons on a finer mesh, with the empty bands raised by HSE06's shift. Tauc's line is fitted where α is 30,000 to 200,000 per cm, and no gap is given where it ends well below the cells' lowest transitions. The index is at 633 nm, from ε∞ in a finite field, with that spectrum's dispersion.", "check_against_measurements": {"summary": "Against measurements on dense films and bulk glasses of oxides and oxynitrides, this method's mean error, and its root-mean-square error in a change, were: density 1% low and 5% (45 cases); Young's modulus 18% low and 21% (29 cases); index 1% high and 3% (34 cases); dielectric constant κ 3% low and 37% (76 cases); Tauc gap 13% low and 23% (31 cases, and 1 with no value). Over amorphous materials of all sorts, they were 1% high and 2% for 50 bond lengths, and 1% high and 13% for 53 coordination numbers. No formation energy or thermal conductivity was compared.", "properties": {"density": {"bar": "met", "least_change_taken_as_resolved": "12%"}, "Young's modulus": {"bar": "missed, with an error in a change of 21% (23% among films), against a bar of 11% and 64% for predicting no change", "least_change_taken_as_resolved": "26%"}, "refractive index": {"bar": "missed, with an error in a change of 4.1% among films, against a bar of 3.5% and 19% for predicting no change", "least_change_taken_as_resolved": "7%"}, "dielectric constant κ": {"bar": "missed, with an error in a change of 37% (45% among films), against a bar of 15% and 90% for predicting no change", "least_change_taken_as_resolved": "57%"}, "Tauc gap": {"bar": "missed, with an error in a change of 23%, against a bar of 9% and 39% for predicting no change", "least_change_taken_as_resolved": "26%"}, "mean bond length": {"bar": "missed, with an error in a change of 2.7% among films, against a bar of 2% and 22% for predicting no change", "least_change_taken_as_resolved": "4%"}, "mean coordination number": {"bar": "missed, with an error in a change of 13% (15% among films), against a bar of 10% and 69% for predicting no change", "least_change_taken_as_resolved": "17%"}}}, "atoms_in_the_cell": {"Al": 16, "Hf": 15, "N": 26, "O": 35, "Zr": 10}, "density_g_per_cm3": 6.65, "youngs_modulus_gpa": 158.273, "mean_coordination": 5.439, "mean_bond_length_angstrom": 2.068, "formation_energy_ev_per_atom": -2.616, "static_dielectric_constant": 19.462, "refractive_index": 2.293, "tauc_gap_ev": 3.486, "bulk_modulus_gpa": 142.234, "shear_modulus_gpa": 60.201, "electronic_dielectric_constant": 4.994, "hse06_gap_between_levels_at_gamma_ev": 3.463, "failures": [], "structure_from_the_learned_potential": {"cubic_cell_side_angstrom": 10.74, "positions_angstrom": {"Al": [[8.071, 2.259, 0.602], [10.736, 9.727, 4.277], [10.33, 9.973, 1.247], [2.287, 0.064, 0.879], [1.288, 7.498, 5.837], [6.038, 5.1, 1.21], [2.144, 8.177, 2.766], [4.156, 8.53, 0.501], [0.342, 2.963, 7.183], [7.314, 5.831, 7.434], [7.982, 10.571, 2.899], [10.342, 5.896, 8.0], [5.45, 8.325, 3.436], [3.348, 6.064, 6.507], [5.559, 0.335, 0.623], [5.856, 8.078, 6.044]], "Hf": [[3.153, 2.899, 2.031], [8.929, 4.661, 2.172], [9.056, 3.926, 5.371], [0.526, 7.01, 0.405], [0.498, 1.737, 3.642], [5.788, 9.362, 8.667], [5.825, 4.935, 4.536], [0.544, 10.368, 8.935], [6.416, 2.29, 2.965], [5.066, 6.088, 9.213], [3.4, 5.988, 1.584], [8.724, 0.537, 5.948], [2.445, 3.993, 9.136], [2.832, 9.859, 5.705], [6.139, 2.584, 8.524]], "N": [[2.005, 0.799, 9.944], [10.337, 4.596, 6.753], [7.252, 0.854, 1.463], [1.457, 8.589, 4.396], [7.258, 0.806, 4.309], [10.02, 2.097, 5.763], [4.012, 7.895, 2.344], [1.506, 6.404, 2.391], [7.183, 8.856, 2.757], [2.908, 7.879, 6.669], [4.28, 4.79, 5.727], [6.151, 7.008, 4.55], [0.639, 8.56, 9.657], [4.852, 4.704, 2.646], [5.934, 7.192, 7.662], [1.636, 1.454, 1.879], [2.208, 2.759, 7.319], [7.327, 1.329, 7.23], [2.141, 3.303, 3.836], [5.74, 0.631, 9.497], [9.247, 9.158, 5.183], [2.735, 7.14, 0.072], [9.988, 0.413, 10.528], [3.256, 5.654, 8.303], [9.907, 10.74, 2.892], [9.607, 10.45, 7.696]], "O": [[7.288, 4.543, 6.155], [5.305, 2.61, 4.56], [6.292, 6.572, 0.104], [0.816, 5.895, 9.318], [9.945, 5.597, 0.817], [7.551, 6.214, 2.171], [1.362, 9.368, 1.567], [4.075, 2.834, 9.315], [10.242, 3.592, 3.527], [4.486, 10.264, 7.302], [8.726, 6.442, 8.456], [4.784, 1.777, 1.723], [3.907, 10.255, 0.899], [7.801, 9.096, 9.234], [7.594, 3.826, 3.703], [9.596, 2.868, 1.211], [1.149, 0.295, 4.828], [3.673, 0.843, 5.138], [2.082, 3.791, 0.537], [0.1, 7.453, 7.13], [9.612, 8.336, 1.084], [6.363, 4.664, 8.608], [0.359, 3.075, 9.049], [4.522, 4.901, 0.139], [1.932, 10.463, 7.426], [9.616, 5.855, 3.926], [4.89, 9.272, 4.908], [4.192, 8.363, 9.376], [7.164, 3.706, 1.193], [7.929, 2.387, 9.63], [6.898, 9.458, 6.661], [1.779, 5.839, 5.498], [4.837, 2.107, 7.032], [5.931, 9.154, 0.294], [8.179, 6.945, 6.121]], "Zr": [[5.69, 0.63, 5.779], [0.455, 2.187, 0.109], [3.382, 1.087, 8.328], [0.963, 5.086, 3.871], [8.869, 8.411, 7.361], [8.258, 7.464, 4.18], [2.257, 7.579, 8.751], [3.417, 2.958, 5.576], [7.558, 7.98, 0.875], [8.25, 0.408, 9.087]]}}, "structure_relaxed_by_dft": {"cubic_cell_side_angstrom": 10.729, "positions_angstrom": {"Al": [[8.067, 2.256, 0.597], [0.004, 9.714, 4.256], [10.315, 9.968, 1.242], [2.285, 0.056, 0.878], [1.293, 7.483, 5.833], [6.036, 5.097, 1.198], [2.148, 8.166, 2.76], [4.166, 8.509, 0.5], [0.347, 2.957, 7.179], [7.314, 5.834, 7.434], [7.968, 10.563, 2.882], [10.333, 5.879, 8.004], [5.452, 8.324, 3.433], [3.336, 6.047, 6.495], [5.552, 0.337, 0.609], [5.815, 8.082, 6.043]], "Hf": [[3.141, 2.878, 2.033], [8.912, 4.656, 2.169], [9.024, 3.896, 5.379], [0.527, 7.015, 0.399], [0.481, 1.742, 3.651], [5.783, 9.339, 8.65], [5.823, 4.946, 4.529], [0.543, 10.37, 8.919], [6.407, 2.295, 2.958], [5.052, 6.086, 9.198], [3.41, 5.972, 1.59], [8.737, 0.519, 5.936], [2.457, 3.991, 9.142], [2.833, 9.856, 5.7], [6.142, 2.606, 8.497]], "N": [[2.003, 0.826, 9.942], [10.312, 4.581, 6.749], [7.242, 0.849, 1.445], [1.45, 8.566, 4.388], [7.251, 0.806, 4.293], [10.035, 2.085, 5.75], [4.015, 7.887, 2.342], [1.503, 6.392, 2.39], [7.18, 8.848, 2.755], [2.929, 7.867, 6.646], [4.273, 4.783, 5.707], [6.156, 7.017, 4.559], [0.633, 8.562, 9.634], [4.841, 4.698, 2.633], [5.941, 7.192, 7.659], [1.631, 1.439, 1.887], [2.216, 2.748, 7.328], [7.325, 1.332, 7.21], [2.118, 3.298, 3.828], [5.715, 0.633, 9.465], [9.25, 9.141, 5.182], [2.731, 7.14, 0.067], [9.969, 0.428, 10.509], [3.24, 5.649, 8.283], [9.889, 10.727, 2.892], [9.586, 10.425, 7.69]], "O": [[7.257, 4.541, 6.162], [5.29, 2.622, 4.541], [6.231, 6.59, 0.115], [0.816, 5.891, 9.321], [9.921, 5.608, 0.825], [7.504, 6.185, 2.15], [1.351, 9.345, 1.559], [4.095, 2.843, 9.295], [10.207, 3.588, 3.553], [4.49, 10.24, 7.283], [8.723, 6.44, 8.465], [4.778, 1.762, 1.718], [3.901, 10.239, 0.868], [7.803, 9.079, 9.227], [7.579, 3.829, 3.707], [9.583, 2.853, 1.239], [1.147, 0.285, 4.828], [3.67, 0.851, 5.126], [2.074, 3.787, 0.546], [0.114, 7.43, 7.129], [9.595, 8.334, 1.082], [6.375, 4.677, 8.607], [0.362, 3.075, 9.042], [4.501, 4.885, 0.119], [1.957, 10.432, 7.445], [9.603, 5.869, 3.9], [4.885, 9.283, 4.897], [4.2, 8.337, 9.363], [7.155, 3.694, 1.192], [7.908, 2.389, 9.614], [6.897, 9.436, 6.66], [1.772, 5.822, 5.502], [4.835, 2.109, 7.019], [5.934, 9.157, 0.282], [8.201, 6.908, 6.122]], "Zr": [[5.697, 0.643, 5.764], [0.464, 2.202, 0.121], [3.417, 1.071, 8.353], [0.936, 5.093, 3.877], [8.863, 8.385, 7.362], [8.268, 7.474, 4.196], [2.255, 7.587, 8.733], [3.409, 2.945, 5.58], [7.547, 7.966, 0.875], [8.232, 0.403, 9.078]]}}, "run_times": ["melt and quench on the learned potential PET-MAD-S 1.6 (with VASP's single points, to correct its pressure), 6 runs (100 to 102 atoms): 5,613 to 7,305 s each on 4 vCPUs (AMD EPYC).", "r²SCAN+rVV10 relaxation in VASP, 6 runs (100 to 102 atoms): 314 to 542 s each on 16 vCPUs (AMD EPYC, Intel Xeon).", "r²SCAN response to a field in VASP, 4 runs (100 to 102 atoms): 1,353 to 2,212 s each on 16 vCPUs (AMD EPYC).", "r²SCAN+rVV10 force constants in VASP, 4 runs (100 to 102 atoms): 500 to 868 s each on 16 vCPUs (AMD EPYC, Intel Xeon).", "r²SCAN+rVV10 elastic constants in VASP, 6 runs (100 to 102 atoms): 682 to 1,962 s each on 16 vCPUs (AMD EPYC, Intel Xeon).", "HSE06 levels in VASP, 4 runs (100 to 102 atoms): 152 to 227 s each on 16 vCPUs (AMD EPYC).", "r²SCAN optical spectrum in VASP, 4 runs (100 to 102 atoms): 497 to 1,060 s each on 16 vCPUs (AMD EPYC, Intel Xeon)."]}